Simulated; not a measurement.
{"formula": "MgMnN2", "space_group": "R-3m", "property": "magnetic ground state among collinear orders", "method": {"name": "r²SCAN", "program": "dft", "known_error": "On insulators without a U in our tests, it told rightly whether a magnet has a net moment or is an antiferromagnet in 124 of 135, missed measured ordered moments by 0.4 μB on average, and gave an order to 9 of 22 that really have none. Its competing phases and elements may have used one too. Put on one zero, their energies agreed within 0.13 meV per atom in nine of ten, but about one magnetic run in fifty ended in another state."}, "notes": ["The moments are spins alone, and a site's is that within a sphere whose radius is about 0.4 of its atom's shortest bond."], "caution": "Some of these results are doubtful; see the notes after them.", "structure": {"cell": {"a": 2.92, "c": 14.7}, "sites": [["Mg", "3a", 0, 0, 0], ["Mn", "3b", 0, 0, 0.5], ["N", "6c", 0, 0, 0.2413]], "relaxed_in": "r²SCAN", "starting_structure": "a calculated one from the Materials Project"}, "values": {"magnetic_order": "antiferromagnetic", "kind_of_order_is_decided_in_this_method": true, "net_moment_μB_per_formula_unit": 0.0, "site_moments_μB": {"Mn": [2.56, -2.56]}, "list_of_orders": [{"order": "the ground state's order (spins opposed in 2/3 of the Mn–Mn pairs at 2.93 Å and 1/3 at 5.17 Å)", "energy_meV_per_magnetic_atom": -33}, {"order": "spins opposed in 2/3 of the Mn–Mn pairs at 2.93 Å and half at 5.17 Å", "energy_meV_per_magnetic_atom": -32}, {"order": "spins opposed in 2/3 of the Mn–Mn pairs at 2.93 Å and 2/3 at 5.17 Å", "energy_meV_per_magnetic_atom": -31}, {"order": "spins opposed in 1/3 of the Mn–Mn pairs at 2.93 Å and 2/3 at 5.17 Å", "energy_meV_per_magnetic_atom": -24}, {"order": "parallel spins", "energy_meV_per_magnetic_atom": 0}]}, "ground_state": {"method": "r²SCAN", "program": "dft", "energy_above_hull_meV_per_atom": 0}, "notes_on_the_results": {"notes": ["By their coarse meshes of k-points, the list's energies can be several meV off.", "Spins are opposed in 2/3 of the Mn–Mn pairs at 2.92 Å. The spins form (110) layers 1.5 Å apart, two up and two down.", "This is the lowest state found from ten collinear starts. The list's distances and energies, per Mn, are from rougher runs with fewer k-points, on the structure relaxed from parallel spins. With the two compared states relaxed and with the full k-points, this state lies 38 meV per Mn below parallel spins. The list leaves out further states, from −23 up.", "By our own fit to the orders' energies, the couplings compete. So a non-collinear order, which this search leaves out, is likely to be lower on the undistorted crystal, although this order's distortion can make up for that.", "In its magnetic order, a distortion strains the crystal by up to 0.2% and shifts atoms by up to 0.02 Å, which is averaged out in the structure that is given.", "Without a U, the gap in r²SCAN of a compound with moments on an open d shell can be several times too narrow."]}}